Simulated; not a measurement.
{"material": "amorphous Sn₆₄Zr₃₀Zn₆ oxide", "nominal_atomic_percent": {"O": 65.99, "Sn": 21.77, "Zn": 2.04, "Zr": 10.2}, "how_its_cells_were_made": "The learned potential PET-MAD-S 1.6 cooled 6 melts of about 98 atoms (starting temperature 3500 to 4200 K) at 82 to 230 K/ps, with its pressure corrected to DFT's, to 45% of their starting temperature, and then to 300 K in a few ps. VASP, in r²SCAN+rVV10 without spin, then relaxed each glass's atoms and volume at 0 K. Springs kept the hot anions from pairing. So fast a quench leaves more disorder than a real glass has, and the composition may really crystallise or unmix.", "cells": 6, "density": {"method": "The volume that VASP's r²SCAN+rVV10 gave after the learned potential's quench.", "known_error": "It was 4% from the measured density (root mean square) in 45 oxide glasses and dense films.", "g_per_cm3": 6.11}, "thermal_conductivity": {"method": "Calculated by the harmonic theory of Allen and Feldman, in r²SCAN+rVV10 without spin, by our plane-wave PAW DFT code. That relaxed each cell's atoms again at its volume, to 0.003 eV/Å, and found its force constants by perturbation theory, at 500 eV and Γ. They were interpolated to 4×4×4 wavevectors, with the long-ranged forces of the Born charges. A mode's diffusivity sums its couplings to the others by the heat flux, and we gave that sum's delta function a Gaussian's standard deviation of 1.1 meV, which is four spacings of the lower half of the modes. The modes have Bose–Einstein statistics, and the structure is frozen at every temperature. Anharmonicity, the long free paths of sound waves, any electrons' heat and a film's interfaces are left out.", "known_error": "It usually reads low, and it failed its check on films. For about 55 bulk oxide glasses at room temperature, it gave a median 0.8 of the measured value, and 0.65 to 1.1 for eight in ten. About a quarter of those were measured as diffusivities, which we multiplied by our own heat capacities. For 19 oxide and nitride films the median was 0.8 too, but that range was 0.5 to 1.6, and it predicted the changes between one laboratory's films no better than assuming none. In–Zn and In–Ga–Zn oxides read 0.45 to 0.75, and no oxide of Hf or Zr could be checked. Other temperatures are nearly unchecked, and the cold values can be much lower still, as Si₃N₄'s was at 100 K.", "numerical_tests": "In tests on three to fourteen oxide cells each, other k-points, a higher cutoff or HSE06 moved the value at 300 K by under 2%. Twice the atoms moved Al₂O₃'s by 2%, and SiO₂'s by −1 ± 8%. VASP's force constants, with our own sum, agreed within 3% in two cells.", "cautions": ["Some of these results are doubtful; see the notes after them."], "at_300_k_w_per_m_k": 0.859, "its_standard_error_over_the_cells": 0.01, "by_cell_at_300_k_w_per_m_k": {"1": 0.856, "2": 0.842, "3": 0.85, "4": 0.835, "5": 0.898, "6": 0.875}, "thermal_diffusivity_at_300_k_mm2_per_s": 0.351, "by_temperature_w_per_m_k": {"100 K": 0.435, "150 K": 0.599, "200 K": 0.717, "250 K": 0.8, "300 K": 0.859, "400 K": 0.933, "500 K": 0.973, "600 K": 0.997}, "notes_on_the_results": {"cautions": ["In cell 6, the Bragg reflections are near or over our limit for a glass, so there may be some crystalline order."]}}, "minimum_thermal_conductivity": {"method": "Cahill and Pohl's formula, for comparison, with the speeds of sound from Voigt's averages of VASP's r²SCAN+rVV10 elastic constants. For those a learned potential proposed how the ions follow a strain.", "known_error": "For about 75 oxides and nitrides, the value at 300 K was a median 1.0 times the measured one, and 0.7 to 1.6 for eight in ten. Such cells' Young's moduli average about a fifth under the measured ones, so the speeds are probably a tenth low.", "longitudinal_and_transverse_speeds_km_per_s": [5.35, 2.81], "at_300_k_w_per_m_k": 0.98, "at_high_temperature_w_per_m_k": 1.1}, "thermodynamics": {"method": "Our harmonic sums over the same r²SCAN+rVV10 modes of our DFT code, at constant volume.", "known_error": "They weren't checked against measurements. They leave out anharmonicity, expansion, the glass transition and the configurational entropy.", "heat_capacity_j_per_g_k": {"100 K": 0.162, "150 K": 0.248, "200 K": 0.315, "250 K": 0.365, "300 K": 0.401, "400 K": 0.447, "500 K": 0.473, "600 K": 0.489}, "vibrational_entropy_at_300_k_j_per_k_and_mole_of_atoms": 19.4, "zero_point_energy_mev_per_atom": 68.2}, "vibrations": {"method": "Our sums over the same harmonic r²SCAN+rVV10 modes and Allen–Feldman diffusivities of our DFT code, with the cells pooled. A participation ratio is 1 where all atoms share a mode's energy equally.", "known_error": "They weren't checked against measurements. In four cells of various glasses, VASP's wavenumbers agreed within about 5 cm⁻¹ (root mean square). So small a cell describes the lowest band poorly, and overstates a localised mode's participation ratio.", "columns": ["per cent of the modes", "their mean diffusivity in mm²/s", "per cent of the conductivity at 300 K", "their mean participation ratio at Γ", "per cent of the infrared intensity at Γ, by the Born charges of every cell"], "by_wavenumber_per_cm": {"0 to 50": [1.1, 1.134, 4.9, 0.18, 0.1], "50 to 100": [6.6, 0.561, 13.7, 0.26, 0.7], "100 to 150": [9.5, 0.452, 15.7, 0.3, 1.3], "150 to 200": [9.4, 0.407, 13.7, 0.37, 3.3], "200 to 250": [9.5, 0.347, 11.3, 0.4, 6.1], "250 to 300": [8.6, 0.291, 8.2, 0.4, 8.7], "300 to 350": [7.0, 0.252, 5.5, 0.36, 11.3], "350 to 400": [6.1, 0.242, 4.3, 0.32, 10.5], "400 to 450": [6.9, 0.269, 5.0, 0.31, 14.0], "450 to 500": [6.8, 0.287, 4.9, 0.32, 13.0], "500 to 550": [6.2, 0.287, 4.1, 0.3, 9.7], "550 to 600": [5.3, 0.284, 3.1, 0.27, 7.0], "600 to 650": [5.0, 0.263, 2.5, 0.25, 5.1], "650 to 700": [4.7, 0.226, 1.8, 0.22, 3.5], "700 to 750": [3.6, 0.186, 1.0, 0.16, 2.4], "750 to 800": [2.7, 0.115, 0.4, 0.08, 1.8], "800 to 850": [0.6, 0.047, 0.0, 0.04, 0.7], "850 to 900": [0.3, 0.101, 0.0, 0.03, 0.8]}}, "dielectric_response": {"method": "Perturbation theory in r²SCAN+rVV10 by our DFT code, on a shifted 2×2×2 mesh, with the ions' part from the harmonic modes at Γ. One soft mode can dominate that part in a cell, so these are medians over every cell.", "known_error": "These weren't themselves checked against measurements. In 356 oxide cells both constants were a median 2% above those of a method in VASP, whose static constant erred by about 25% against measured oxides. That one was 1.6 to 1.8 times too high for five of nine films with much La or Zr, and only 0.4 to 0.6 of the four highest measured constants, those of Nb₂O₅, SrTa₂O₆, LaLuO₃ and a bismuth borate.", "electronic_dielectric_constant": 4.32, "static_dielectric_constant": 15.5, "mean_born_charges_e": {"O": -2.22, "Sn": 4.16, "Zn": 2.28, "Zr": 5.03}}, "notes_on_the_results": {"remarks": ["1 of the 6 melts showed Bragg peaks at first, and ended amorphous only when cooled again, faster."]}, "run_times": ["r²SCAN+rVV10 relaxation, perturbation theory with a field and Allen–Feldman sums in our DFT code, 6 runs (97 to 100 atoms): 515 to 656 s each on 16 vCPUs (AMD EPYC)."]}